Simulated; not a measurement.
{"formula": "K3Yb(PO4)2", "space_group": "C2/m", "property": "magnetic ground state among collinear orders", "method": {"name": "r²SCAN", "program": "dft", "known_error": "On compounds of Ce, Yb and the actinides in our tests, it told rightly whether a magnet has a net moment or is an antiferromagnet in 29 of 41, and gave moments to 30 of 43 that have no magnetic order. Its competing phases and elements may have used any of our builds. Put on one zero, their energies agreed within 0.13 meV per atom in nine of ten, but about one magnetic run in fifty ended in another state."}, "notes": ["The moments are spins alone, and a site's is that within a sphere whose radius is about 0.4 of its atom's shortest bond.", "The values with spin–orbit coupling rest on a further run, with no atom moved and the spins started along c. All the others leave it out.", "r²SCAN binds trivalent Yb too weakly, by about 0.6 eV for each Yb atom beyond its usual error, and divalent YbCl₂ by 0.4, in our tests against measurement. It also puts Yb's filled 4f levels too high, which narrows the gap of a compound of divalent Yb or closes it.", "Beside the open 4f shell of trivalent Ce, Eu or Yb, the gap in r²SCAN usually opens at the 4f levels, and was 4 to 8 times too narrow in our tests on five oxides.", "With spin–orbit coupling a gap in r²SCAN is usually too narrow, so it needn't be nearer the real one than the gap without."], "caution": "Some of these results are doubtful; see the notes after them.", "structure": {"cell": {"a": 9.506, "b": 5.577, "c": 7.804, "beta": 91.08}, "sites": [["K", "2a", 0, 0, 0], ["K", "4i", 0.3114, 0, 0.2433], ["Yb", "2c", 0, 0, 0.5], ["P", "4i", 0.3461, 0, 0.7253], ["O", "4i", 0.2178, 0, 0.6009], ["O", "4i", 0.2977, 0, 0.9089], ["O", "8j", 0.0623, 0.2742, 0.3096]], "relaxed_in": "r²SCAN", "starting_structure": "a guess, made by putting other elements into another crystal's structure, and relaxing or resizing it with learned potentials"}, "values": {"magnetic_order": "ferromagnetic", "kind_of_order_is_decided_in_this_method": false, "net_moment_μB_per_formula_unit": 1.0, "magnetisation_T": 0.056, "site_moments_μB": {"Yb": 0.93}, "with_spin_orbit": {"sizes_of_spin_moments_μB": {"Yb": 0.86}, "net_spin_moment_μB_per_formula_unit": 0.92}, "without_it_on_the_same_k_points": {"sizes_of_spin_moments_μB": {"Yb": 0.93}, "net_spin_moment_μB_per_formula_unit": 1.0}, "list_of_orders": [{"order": "spins opposed in half of the Yb–Yb pairs at 5.51 Å and all at 7.80 Å", "energy_meV_per_magnetic_atom": -0.1}, {"order": "spins opposed in half of the Yb–Yb pairs at 5.51 Å and none at 7.80 Å", "energy_meV_per_magnetic_atom": -0.1}, {"order": "parallel spins", "energy_meV_per_magnetic_atom": 0}, {"order": "spins opposed in none of the Yb–Yb pairs at 5.51 Å and all at 7.80 Å", "energy_meV_per_magnetic_atom": 0.0}, {"order": "spins opposed in all of the Yb–Yb pairs at 5.51 Å and none at 7.80 Å", "energy_meV_per_magnetic_atom": 0.0}]}, "measured": ["Measured on K3Yb(PO4)2 (P21/m): saturation moment per atom 0.1304 μB (powder, in a saturating field, 1.8 K, saturation of M(H) at 5-7 T)."], "ground_state": {"method": "r²SCAN", "program": "dft", "energy_above_hull_meV_per_atom": 6}, "notes_on_the_results": {"notes": ["By their coarse meshes of k-points, the list's energies can be several meV off.", "The lowest orders that were compared lie within 1 meV per magnetic atom of each other, so in this method the crystal would order only below about 10 K, if at all, unless other pairs of spins couple more strongly.", "The crystal lies 6 meV per atom above another structure of this formula, one built by analogy with a form of K₃TmP₂O₈, in space group P2_1/m.", "The magnetic order is undecided, since the lowest states are too close to rank with confidence. One of them has opposed spins and no net moment, and the values are for another.", "No state is clearly lower than this one, of those found from seven collinear starts. The list's distances and energies, per Yb, are from rougher runs with fewer k-points, on the structure relaxed from parallel spins. With the full k-points, and relaxed only where that promised a gain, the best other state lies 0.1 meV per Yb lower. That is so slight that parallel spins are shown by convention. The gap depends on the order: in r²SCAN and on the same k-points, another state, with opposed spins and no net moment, has a gap that is 0.09 eV wider. The list leaves out further states, from 0.0 up."]}}